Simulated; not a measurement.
{"formula": "Li4CuI5", "space_group": "R3m", "property": "refractive index and optical absorption", "method": {"name": "r²SCAN+rVV10 by independent particles, moved to HSE06's gap, without excitons, local fields, phonons or spin–orbit coupling", "program": "dft", "known_error": "In our tests on 54 crystals with direct gaps over 1.2 eV, it missed the refractive index measured below the gap by 3% on average, while Abbe numbers were about a quarter too high, and absorption near the edge was often only half the measured."}, "notes": ["If p, d or f levels of I form a band edge, spin–orbit coupling mixes them, which can shrink the spread between polarisations.", "The onsets share the error of HSE06's gap. In our tests on 80 compounds of Cu or Ag, HSE06 missed the measured gap by 0.35 eV on average, and was usually too narrow.", "The remaining notes are on the crystal's structure and ground state.", "r²SCAN binds monovalent Cu in halides too weakly against divalent Cu and the metal, by 0.3 to 0.5 eV for each Cu atom in our tests against measurement. So it makes the real CuCl, CuBr and CuI unstable, and halides with less Cu too stable.", "r²SCAN+rVV10 puts Cu's and Ag's filled d levels too high, so such a compound's gap is typically 1 to 2 eV too narrow, and can close."], "caution": "Some of these results are doubtful; see the notes after them.", "values": {"refractive_index_at_long_wavelengths": 1.87, "electronic_permittivity": 3.48, "refractive_index_at_589_nm": 1.91, "refractive_index_at_589_nm_by_polarisation": {"across c": 1.92, "along c": 1.9}, "birefringence_at_long_wavelengths": 0.017, "birefringence_at_589_nm": 0.025, "abbe_number": 25, "onset_of_direct_absorption_at_1_per_μm_eV": 3.5, "onset_above_band_gap_eV": 0.01, "onset_of_direct_absorption_at_10_per_μm_eV": 5.08, "direct_absorption_at_589_nm_per_μm": 0, "efficiency_of_an_ideal_solar_cell_0.5_μm_thick_by_direct_absorption_percent": 1.2}, "structure": {"cell": {"a": 4.403, "c": 54.707}, "sites": [["Li", "3a", 0, 0, 0], ["Li", "3a", 0, 0, 0.197], ["Li", "3a", 0, 0, 0.4011], ["Li", "3a", 0, 0, 0.5985], ["Cu", "3a", 0, 0, 0.7982], ["I", "3a", 0, 0, 0.0502], ["I", "3a", 0, 0, 0.2471], ["I", "3a", 0, 0, 0.4512], ["I", "3a", 0, 0, 0.6486], ["I", "3a", 0, 0, 0.8461]], "relaxed_in": "r²SCAN+rVV10", "starting_structure": "a calculated one from the Alexandria database"}, "ground_state": {"method": "r²SCAN+rVV10", "program": "dft", "energy_above_hull_meV_per_atom": 17, "magnetic_order": "none"}, "notes_on_the_results": {"notes": ["Every transition is moved up by 1.15 eV, which makes the least direct gap 3.50 eV, as in HSE06. That is also its band gap.", "The transition across r²SCAN+rVV10's least direct gap, at Γ, is allowed: its Kane energy 2|p|²/m is 2.99 eV, as a mean over polarisations (4.5 across c and 0.00 along c). That is summed over the 2 transitions within about 0.03 eV of the lowest.", "Some polarisation reaches 1 per μm at 3.50 eV, and at 4.60 eV all of them do, a spread of 1.10 eV. By axis, it is first reached at 3.50 eV across c and 4.60 eV along c.", "Up to 10 eV, the mean ε₂, smoothed by 0.1 eV, has peaks of 1.2 at 5.2 eV, 1.2 at 6.0 eV, 8.7 at 8.1 eV and 8.4 at 9.3 eV.", "Spin–orbit coupling, which is left out, narrows the least direct gap by 0.18 eV, and may move the onsets by as much."]}, "run_times": {"this_property": ["HSE06 single point with band energies (10 atoms, 25 k-points, bands at 1 k-point): 19 s on 16 vCPUs (Intel Xeon).", "r²SCAN+rVV10 single point with independent-particle optics (10 atoms, 64 k-points, 112 bands, k·p interpolation between the k-points): 60 s on 4 vCPUs (Intel Xeon).", "r²SCAN+rVV10 single point with independent-particle optics (10 atoms, 64 k-points, 1 k-point for the optics, 20 empty bands): 42 s on 4 vCPUs (Intel Xeon).", "Together these used 12 vCPU-minutes."]}}